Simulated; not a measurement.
{"formula": "Sr3Pd2Zn9", "space_group": "Immm", "property": "electric field gradients and quadrupole couplings", "method": {"name": "r²SCAN", "program": "our DFT code", "known_error": "In our tests on 74 crystals, 83 quadrupole couplings of various elements lay typically 10% from the measured ones, and within 25% four times in five, though small ones can be far off."}, "notes": ["The gradients are for atoms at rest. Vzz is the tensor's principal value of largest size. A coupling is the size of eQVzz/h, for the isotope's tabulated quadrupole moment Q (Stone, IAEA, INDC(NDS)-0833, 2021). A site's number counts its element's sites in the structure's order.", "The gradient at Pd is what is left of large parts that cancel. In our repeats of gradients over 0.3 × 10²¹ V/m² that passed our other checks, our DFT code's and VASP's sizes differed by over a quarter at 3 of 36 sites of Pd and 12 of 55 of Pt."], "caution": "Some of these results are doubtful; see the notes after them.", "values": {"sites": {"Sr1": {"Vzz_1e21_V_per_m2": -2.18, "asymmetry": 0.23, "isotope": "87Sr", "quadrupole_coupling_size_MHz": 16.1, "highest_NQR_line_MHz": 2.67}, "Sr2": {"Vzz_1e21_V_per_m2": 1.85, "asymmetry": 0.5, "isotope": "87Sr", "quadrupole_coupling_size_MHz": 13.6, "highest_NQR_line_MHz": 2.22}, "Pd": {"Vzz_1e21_V_per_m2": 6.06, "asymmetry": 0.15, "isotope": "105Pd", "quadrupole_coupling_size_MHz": 96.8, "highest_NQR_line_MHz": 28.9}, "Zn1": {"Vzz_1e21_V_per_m2": -1.73, "asymmetry": 0.73, "Vzz_axis": "along c", "isotope": "67Zn", "quadrupole_coupling_size_MHz": 5.11, "highest_NQR_line_MHz": 1.41}, "Zn2": {"Vzz_1e21_V_per_m2": 6.41, "asymmetry": 0.46, "Vzz_axis": "at 74° to its shortest bond (to Zn)", "isotope": "67Zn", "quadrupole_coupling_size_MHz": 18.9, "highest_NQR_line_MHz": 5.46}, "Zn3": {"Vzz_1e21_V_per_m2": -4.18, "asymmetry": 0.83, "Vzz_axis": "at 20° to its shortest bond (to Pd)", "isotope": "67Zn", "quadrupole_coupling_size_MHz": 12.3, "highest_NQR_line_MHz": 3.36}}}, "structure": {"cell": {"a": 4.414, "b": 9.396, "c": 13.275}, "sites": [["Sr", "2a", 0, 0, 0], ["Sr", "4i", 0, 0, 0.3019], ["Pd", "4h", 0, 0.1973, 0.5], ["Zn", "2d", 0.5, 0, 0.5], ["Zn", "8l", 0, 0.2853, 0.1185], ["Zn", "8l", 0, 0.349, 0.3359]], "relaxed_in": "r²SCAN", "starting_structure": "a calculated one from the Alexandria database"}, "ground_state": {"method": "r²SCAN", "program": "our DFT code", "energy_above_hull_meV_per_atom": 50, "magnetic_order": "none"}, "notes_on_the_results": {"notes": ["At Zn1, a coarser mesh of k-points changes the gradient by 13%.", "At Sr1, Sr2 and Pd, a coarser mesh of k-points may change the gradient by up to a quarter, or by 0.04 × 10²¹ V/m² where it is small.", "Where the asymmetry is near 1, Vzz's sign and axis say little."]}, "run_times": {"this_property": ["Our DFT code, r²SCAN single point with electric field gradients, 2 runs (14 atoms): 13 s (324 k-points) and 18 s (675 k-points) on 16 vCPUs."]}}